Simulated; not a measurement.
{"formula": "Ca2AlNbO6", "space_group": "P2_1/c", "property": "thermal expansion", "method": {"name": "the quasi-harmonic approximation to first order (Grüneisen's relation), by finite displacements in r²SCAN", "program": "The DFT code for the forces and stresses, with our own scripts for the phonons and their sums", "known_error": "In our test of r²SCAN on 31 insulators without moments, mostly simple and all bonded in three dimensions, the mean coefficient near 300 K was typically 9% from the measured one, and nine in ten were within 20%, while the seven whose axes were compared, all uniaxial, were typically 1 × 10⁻⁶/K off along an axis and 4 at worst, which a crystal that expands more may exceed."}, "notes": ["The phonons are frozen waves at 4 special wavevectors, in supercells of up to 40 atoms, with the crystal pulled and pushed by up to 0.8%.", "The modes and the stiffness are kept as at 0 K, so above 300 K a real crystal's coefficient usually rises further than these do.", "The full quasi-harmonic approximation, which lets the crystal soften as it swells and here, as a simplification, takes each frequency as a straight line in the strain, tends to overshoot in insulators.", "The listed modes are at the volume of 0 K, and their Grüneisen parameters are for pressure from all sides. A single mode's is less sure than a group's, above all at a low frequency.", "Left out are defects, melting and other changes of phase, and any anharmonicity beyond the modes' shift with strain.", "A mean coefficient is over the directions, and at one temperature unless a range is named. The bulk moduli are Reuss's bound. Those at 0 and 300 K are the static lattice's at those temperatures' volumes, so they have only the softening that comes from swelling. The modes are grouped by frequency, and their Grüneisen parameters are weighted by heat capacity. Those, the thermal pressures and any compliances are at the volume of 0 K with zero-point motion, and the mean coefficient is the thermal pressure over three times the modulus there.", "Wavevectors q are in the reciprocal axes of the conventional cell.", "The remaining notes are on the crystal's structure and ground state.", "In a wide-gap oxide of Ti, V, Nb, Ta, Mo or W, the gap in r²SCAN is typically 0 to 15% below the measured edge of absorption, by our tests."], "structure": {"cell": {"a": 5.36, "b": 5.425, "c": 9.297, "beta": 125.07}, "sites": [["Ca", "4e", 0.2413, 0.0369, 0.749], ["Al", "2a", 0, 0, 0], ["Nb", "2d", 0.5, 0, 0.5], ["O", "4e", 0.1698, 0.2171, 0.4625], ["O", "4e", 0.2449, 0.7085, 0.462], ["O", "4e", 0.3172, 0.0164, 0.245]], "relaxed_in": "r²SCAN", "starting_structure": "a calculated one from the Open Quantum Materials Database"}, "values": {"mean_linear_expansion_at_300_K_1e-6_per_K": 8.4, "expansion_by_axis_at_300_K_1e-6_per_K": {"a": 12.4, "b": 2.4, "c": 11.9}, "principal_expansions_at_300_K_1e-6_per_K": [2.4, 10.1, 12.7], "mean_linear_expansion_by_temperature_1e-6_per_K": {"100 K": 3.2, "200 K": 6.7, "300 K": 8.4, "400 K": 9.3, "500 K": 9.8, "700 K": 10.3, "1000 K": 10.5, "1300 K": 10.6}, "mean_linear_expansion_from_300_to_1000_K_1e-6_per_K": 10.0, "fully_quasi_harmonic_expansion_at_300_K_1e-6_per_K": 8.7, "mean_gruneisen_parameter_at_300_K": 1.64, "mean_frequency_by_third_of_the_modes_cm-1": {"lowest": 177, "middle": 343, "highest": 588}, "gruneisen_parameter_by_third_of_the_modes": {"lowest": 1.9, "middle": 1.5, "highest": 1.5}, "part_of_mean_expansion_by_third_of_the_modes_1e-6_per_K": {"lowest": 3.9, "middle": 2.7, "highest": 1.8}, "thermal_pressure_at_300_K_MPa_per_K": 4.6, "zero_point_swelling_percent_of_volume": 0.81, "volume_at_300_K_Å3_per_atom": 11.2, "density_at_300_K_g_per_cm3": 4.39, "static_bulk_modulus_GPa": 189, "bulk_modulus_at_0_K_GPa": 184, "bulk_modulus_at_300_K_GPa": 181, "heat_capacity_at_constant_pressure_at_300_K_J_per_K_mol_atoms": 19.2, "specific_heat_at_300_K_J_per_g_K": 0.648, "calculated_wavevectors": [{"at": "q = (0, 0, 1/2)", "percent_of_zone": 25.0, "modes_as_cm-1_and_gruneisen_parameter": [[96, 1.1], [96, 1.1], [100, 1.1], [100, 1.1], [153, 2.3], [153, 2.3], [167, 1.6], [167, 1.6], [169, 2.0], [169, 2.0], [174, 2.36], [174, 2.36], [187, 2.43], [187, 2.43], [211, 2.01], [211, 2.01], [223, 2.09], [223, 2.09], [236, 2.37], [236, 2.37], [243, 1.6], [243, 1.6], [288, 1.49], [288, 1.49], [304, 1.35], [304, 1.35], [316, 1.44], [316, 1.44], [326, 1.5], [326, 1.5], [339, 1.57], [339, 1.57], [349, 1.42], [349, 1.42], [369, 1.67], [369, 1.67], [413, 1.72], [413, 1.72], [417, 1.7], [417, 1.7], [473, 1.16], [473, 1.16], [481, 1.18], [481, 1.18], [490, 0.97], [490, 0.97], [509, 1.7], [509, 1.7], [549, 2.1], [549, 2.1], [600, 1.45], [600, 1.45], [608, 1.45], [608, 1.45], [626, 1.45], [626, 1.45], [775, 1.3], [775, 1.3], [814, 1.2], [814, 1.2]]}, {"at": "q = (0, 1/2, 1/2)", "percent_of_zone": 25.0, "modes_as_cm-1_and_gruneisen_parameter": [[106, 1.2], [106, 1.2], [119, 2.0], [119, 2.0], [139, 1.6], [139, 1.6], [144, 2.3], [144, 2.3], [165, 1.9], [165, 1.9], [201, 1.99], [201, 1.99], [204, 2.58], [204, 2.58], [229, 2.11], [229, 2.11], [232, 2.11], [232, 2.11], [260, 2.08], [260, 2.08], [264, 1.47], [264, 1.47], [281, 1.73], [281, 1.73], [309, 1.78], [309, 1.78], [315, 1.03], [315, 1.03], [335, 1.19], [335, 1.19], [349, 1.58], [349, 1.58], [384, 1.34], [384, 1.34], [394, 1.5], [394, 1.5], [404, 1.08], [404, 1.08], [420, 1.26], [420, 1.26], [444, 1.55], [444, 1.55], [455, 1.5], [455, 1.5], [487, 1.11], [487, 1.11], [514, 2.14], [514, 2.14], [522, 1.87], [522, 1.87], [560, 0.76], [560, 0.76], [633, 1.67], [633, 1.67], [639, 1.63], [639, 1.63], [790, 1.22], [790, 1.22], [815, 1.28], [815, 1.28]]}, {"at": "q = (1/2, 0, 0)", "percent_of_zone": 25.0, "modes_as_cm-1_and_gruneisen_parameter": [[97, 0.2], [108, 1.5], [113, 1.6], [133, 2.4], [142, 0.6], [148, 2.3], [153, 2.2], [156, 1.5], [160, 1.6], [175, 2.34], [175, 2.68], [189, 2.89], [198, 2.42], [202, 2.1], [214, 2.34], [215, 2.3], [229, 1.48], [234, 1.79], [240, 1.6], [247, 1.74], [256, 1.69], [261, 1.42], [269, 1.46], [272, 1.65], [282, 2.28], [310, 1.32], [312, 2.47], [327, 1.5], [338, 1.31], [345, 1.3], [351, 1.57], [355, 0.91], [383, 1.35], [385, 1.15], [400, 1.59], [402, 0.84], [407, 0.95], [410, 1.14], [412, 1.68], [417, 1.52], [433, 1.63], [439, 1.43], [444, 1.49], [461, 1.5], [485, 1.74], [500, 1.34], [509, 1.95], [513, 2.11], [524, 1.63], [529, 1.62], [568, 0.9], [568, 0.86], [622, 1.67], [632, 1.59], [632, 1.7], [644, 1.59], [788, 1.23], [791, 1.23], [816, 1.28], [818, 1.28]]}, {"at": "q = (1/2, 1/2, 0)", "percent_of_zone": 25.0, "modes_as_cm-1_and_gruneisen_parameter": [[122, 1.2], [122, 1.2], [134, 1.8], [134, 1.8], [140, 2.0], [140, 2.0], [150, 1.8], [150, 1.8], [157, 2.1], [157, 2.1], [182, 0.71], [182, 0.71], [218, 1.65], [218, 1.65], [221, 1.68], [221, 1.68], [242, 1.68], [242, 1.68], [251, 2.04], [251, 2.04], [253, 1.86], [253, 1.86], [269, 1.48], [269, 1.48], [314, 1.63], [314, 1.63], [322, 1.61], [322, 1.61], [339, 1.62], [339, 1.62], [344, 1.41], [344, 1.41], [365, 1.7], [365, 1.7], [379, 1.68], [379, 1.68], [408, 0.76], [408, 0.76], [433, 1.26], [433, 1.26], [436, 1.16], [436, 1.16], [464, 1.67], [464, 1.67], [510, 1.64], [510, 1.64], [517, 1.88], [517, 1.88], [536, 1.9], [536, 1.9], [617, 1.52], [617, 1.52], [623, 1.34], [623, 1.34], [629, 1.29], [629, 1.29], [771, 1.27], [771, 1.27], [794, 1.23], [794, 1.23]]}]}, "ground_state": {"method": "r²SCAN", "program": "dft", "energy_above_hull_meV_per_atom": 0, "magnetic_order": "none"}, "notes_on_the_results": {"notes": ["As a check, a set that samples the zone more coarsely (one special wavevector, in a supercell of 40 atoms) gives a mean coefficient of 8.4 × 10⁻⁶/K and a mean Grüneisen parameter of 1.64, both at 300 K. In one direction the two sets' coefficients differ by up to 0.2 × 10⁻⁶/K. Both sets were chosen by the learned potentials PET-OMAD and PET-MAD, which give 9.5 and 8.7 × 10⁻⁶/K for the mean coefficient at 300 K, on structures that the potentials relaxed and DFT didn't.", "In the coarser set of wavevectors, the Grüneisen parameters of the groups of modes differ by up to 0.03, and their mean frequencies by up to 1%.", "No mode at these wavevectors has a negative Grüneisen parameter.", "In so low a symmetry the expansion's principal directions needn't be the cell's axes. That of the lowest coefficient lies at 90° to a, 0° to b and 90° to c, and that of the highest at 22° to a, 90° to b and 33° to c. At the rate that holds at 300 K, β changes by +0.12° for each 1000 K.", "In DFT the crystal has no imaginary mode at the wavevectors that were calculated for these numbers, near the volume that zero-point motion gives it. It is stable throughout the zone in the learned potentials PET-OMAD, PET-MAD and PET-OMat, on structures that the potentials relaxed and DFT didn't.", "A separate calculation of its harmonic spectrum, by frozen waves, found no imaginary mode at its own wavevectors."]}, "run_times": {"this_property": ["The learned potential PET-OMAD, relaxation, and quasi-harmonic phonons in supercells (20-atom unit cell): 2.9 min on 16 vCPUs (AMD EPYC).", "The learned potential PET-MAD, relaxation, and quasi-harmonic phonons in supercells (20-atom unit cell): 4.0 min on 16 vCPUs (AMD EPYC).", "The learned potential PET-OMat, relaxation, and quasi-harmonic phonons in supercells (20-atom unit cell): 1.9 min on 16 vCPUs (AMD EPYC).", "r²SCAN single point, 56 runs (20 atoms, 96 k-points): from 16 s to 33 s (531 eV cutoff) on 4 vCPUs (AMD EPYC), summing to 21 min.", "r²SCAN single point, 480 runs (40 atoms): from 6 s (18 k-points, 531 eV cutoff) to 25 s (30 k-points) on 16 vCPUs, summing to 1.9 h.", "Together these used 34 vCPU-hours."]}}